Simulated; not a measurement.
{"series": "Wet etching by NH₂OH, by its O, with 3 further water molecules: Si–NH₂, with NH₂ or OH on the centre", "what_changes": "the number of OH groups on the centre", "about": "These values are gathered from the members' own records, and the series may have further members that aren't given here. A pair of members is compared in the methods that have both. The methods disagree on it if two put it in opposite orders, each by more than any stated margin, and it's otherwise too close to tell if one is within that margin. Signs are counted likewise. A percentage is null where the mean size is within the margin. Agreement between methods doesn't show that they're right.", "quantities": [{"quantity": "the free-energy barrier at 25 °C, in kJ/mol, as the largest rise from the separate reactants, their complex or an intermediate", "methods_and_checks": ["Each cluster is a free molecule, whose name gives the bond that breaks after a dash, or as atoms 1 and 2 of its SMILES, and one step's rate isn't a film's etch rate. The functionals' values are def2-TZVPD single points by PySCF 2.15.1, in SMD water unless another continuum is named, on B3LYP-D4's structures, which a learned potential proposed, and with B3LYP-D4's vibrations. Any CCSD(T) is Psi4 1.11's DLPNO, with MP2's correction to the basis limit and ωB97M-V's solvation. The separate reactants are the cluster alone, and the etchant with its waters, each at 1 mol/L but for water, which is pure. Every method's barrier is along the path whose top is the lowest found by ωB97M-V, though it may start from a minimum beside that path, and every method's highest free energy is on that same path, which needn't be the lowest by the other methods. These calculations missed their check against measurements. ωB97M-V's barriers are 13 kJ/mol (17%) off on average for molecules in water, and order 49 of 53 clearly different pairs rightly, but its differences are about as far off as the measured ones are large. Against films' etch rates it's 27 kJ/mol (30%) off for Si, Ge and their compounds, and 44 (54%) too low for metals' oxides. It orders only 24 of 35 clear pairs of films rightly, and wrongly makes nitride faster than silica in dilute HF, and Ge slower than Si in H₂O₂."], "members": [{"member": "Si(NH₂)₃–NH₂", "note": "Associative.", "ωB97M-V": 63.3, "PBE0-D3(BJ)": 60.3, "r²SCAN-D4": 51.7, "LC-ωPBE-D3(BJ)": 61.8, "CCSD(T)": 68.8, "ωB97M-V in C-PCM": 76.5}, {"member": "Si(OH)₃–NH₂", "note": "Associative. Its record lists a doubt.", "ωB97M-V": 50.3, "PBE0-D3(BJ)": 46.1, "r²SCAN-D4": 36.3, "LC-ωPBE-D3(BJ)": 50.9, "CCSD(T)": 55.6, "ωB97M-V in C-PCM": 60.4}], "agreement": {"margin": 4.0, "all methods": {"on_each_member's_sign": {"agree": 2, "disagree": 0}, "on_each_pair's_order": {"agree": 1, "disagree": 0}}, "PBE0-D3(BJ) against ωB97M-V": {"on_each_member's_sign": {"agree": 2, "disagree": 0}, "on_each_pair's_order": {"agree": 1, "disagree": 0}, "mean_difference": -3.6, "mean_absolute_difference_as_percent_of_the_mean_size": 6.3, "mean_absolute_difference_in_changes_between_members_as_percent_of_their_mean_size": 9.2}, "r²SCAN-D4 against ωB97M-V": {"on_each_member's_sign": {"agree": 2, "disagree": 0}, "on_each_pair's_order": {"agree": 1, "disagree": 0}, "mean_difference": -12.8, "mean_absolute_difference_as_percent_of_the_mean_size": 22.5, "mean_absolute_difference_in_changes_between_members_as_percent_of_their_mean_size": 18.5}, "LC-ωPBE-D3(BJ) against ωB97M-V": {"on_each_member's_sign": {"agree": 2, "disagree": 0}, "on_each_pair's_order": {"agree": 1, "disagree": 0}, "mean_difference": -0.45, "mean_absolute_difference_as_percent_of_the_mean_size": 1.8, "mean_absolute_difference_in_changes_between_members_as_percent_of_their_mean_size": 16.2}, "CCSD(T) against ωB97M-V": {"on_each_member's_sign": {"agree": 2, "disagree": 0}, "on_each_pair's_order": {"agree": 1, "disagree": 0}, "mean_difference": 5.4, "mean_absolute_difference_as_percent_of_the_mean_size": 9.5, "mean_absolute_difference_in_changes_between_members_as_percent_of_their_mean_size": 1.5}, "ωB97M-V in C-PCM against ωB97M-V": {"on_each_member's_sign": {"agree": 2, "disagree": 0}, "on_each_pair's_order": {"agree": 1, "disagree": 0}, "mean_difference": 11.7, "mean_absolute_difference_as_percent_of_the_mean_size": 20.5, "mean_absolute_difference_in_changes_between_members_as_percent_of_their_mean_size": 23.8}}}, {"quantity": "the path's highest free energy above the separate reactants at 25 °C, in kJ/mol", "methods_and_checks": ["Each cluster is a free molecule, whose name gives the bond that breaks after a dash, or as atoms 1 and 2 of its SMILES, and one step's rate isn't a film's etch rate. The functionals' values are def2-TZVPD single points by PySCF 2.15.1, in SMD water unless another continuum is named, on B3LYP-D4's structures, which a learned potential proposed, and with B3LYP-D4's vibrations. Any CCSD(T) is Psi4 1.11's DLPNO, with MP2's correction to the basis limit and ωB97M-V's solvation. The separate reactants are the cluster alone, and the etchant with its waters, each at 1 mol/L but for water, which is pure. Every method's barrier is along the path whose top is the lowest found by ωB97M-V, though it may start from a minimum beside that path, and every method's highest free energy is on that same path, which needn't be the lowest by the other methods. These calculations missed their check against measurements. ωB97M-V's barriers are 13 kJ/mol (17%) off on average for molecules in water, and order 49 of 53 clearly different pairs rightly, but its differences are about as far off as the measured ones are large. Against films' etch rates it's 27 kJ/mol (30%) off for Si, Ge and their compounds, and 44 (54%) too low for metals' oxides. It orders only 24 of 35 clear pairs of films rightly, and wrongly makes nitride faster than silica in dilute HF, and Ge slower than Si in H₂O₂."], "members": [{"member": "Si(NH₂)₃–NH₂", "ωB97M-V": 63.3, "PBE0-D3(BJ)": 60.3, "r²SCAN-D4": 51.7, "LC-ωPBE-D3(BJ)": 61.8, "CCSD(T)": 68.8, "ωB97M-V in C-PCM": 76.5}, {"member": "Si(OH)₃–NH₂", "ωB97M-V": 50.3, "PBE0-D3(BJ)": 46.1, "r²SCAN-D4": 36.3, "LC-ωPBE-D3(BJ)": 50.9, "CCSD(T)": 55.6, "ωB97M-V in C-PCM": 60.4}], "agreement": {"margin": 4.0, "all methods": {"on_each_member's_sign": {"agree": 2, "disagree": 0}, "on_each_pair's_order": {"agree": 1, "disagree": 0}}, "PBE0-D3(BJ) against ωB97M-V": {"on_each_member's_sign": {"agree": 2, "disagree": 0}, "on_each_pair's_order": {"agree": 1, "disagree": 0}, "mean_difference": -3.6, "mean_absolute_difference_as_percent_of_the_mean_size": 6.3, "mean_absolute_difference_in_changes_between_members_as_percent_of_their_mean_size": 9.2}, "r²SCAN-D4 against ωB97M-V": {"on_each_member's_sign": {"agree": 2, "disagree": 0}, "on_each_pair's_order": {"agree": 1, "disagree": 0}, "mean_difference": -12.8, "mean_absolute_difference_as_percent_of_the_mean_size": 22.5, "mean_absolute_difference_in_changes_between_members_as_percent_of_their_mean_size": 18.5}, "LC-ωPBE-D3(BJ) against ωB97M-V": {"on_each_member's_sign": {"agree": 2, "disagree": 0}, "on_each_pair's_order": {"agree": 1, "disagree": 0}, "mean_difference": -0.45, "mean_absolute_difference_as_percent_of_the_mean_size": 1.8, "mean_absolute_difference_in_changes_between_members_as_percent_of_their_mean_size": 16.2}, "CCSD(T) against ωB97M-V": {"on_each_member's_sign": {"agree": 2, "disagree": 0}, "on_each_pair's_order": {"agree": 1, "disagree": 0}, "mean_difference": 5.4, "mean_absolute_difference_as_percent_of_the_mean_size": 9.5, "mean_absolute_difference_in_changes_between_members_as_percent_of_their_mean_size": 1.5}, "ωB97M-V in C-PCM against ωB97M-V": {"on_each_member's_sign": {"agree": 2, "disagree": 0}, "on_each_pair's_order": {"agree": 1, "disagree": 0}, "mean_difference": 11.7, "mean_absolute_difference_as_percent_of_the_mean_size": 20.5, "mean_absolute_difference_in_changes_between_members_as_percent_of_their_mean_size": 23.8}}}, {"quantity": "the free energy of the whole reaction with the neutral reagent, between separate molecules with no explicit water at 25 °C, in kJ/mol", "methods_and_checks": ["Each cluster is a free molecule, whose name gives the bond that breaks after a dash, or as atoms 1 and 2 of its SMILES, and one step's rate isn't a film's etch rate. The functionals' values are def2-TZVPD single points by PySCF 2.15.1, in SMD water unless another continuum is named, on B3LYP-D4's structures, which a learned potential proposed, and with B3LYP-D4's vibrations. Any CCSD(T) is Psi4 1.11's DLPNO, with MP2's correction to the basis limit and ωB97M-V's solvation. The separate reactants are the cluster alone, and the etchant with its waters, each at 1 mol/L but for water, which is pure.", "Against eight measured equilibria, ωB97M-V's net reactions are 28 kJ/mol (109%) too favourable for the four in which HF replaces a borate's OH, and 6 (47%) off on average for the rest."], "members": [{"member": "Si(NH₂)₃–NH₂", "ωB97M-V": -39.0, "PBE0-D3(BJ)": -35.1, "r²SCAN-D4": -40.8, "LC-ωPBE-D3(BJ)": -35.4, "CCSD(T)": -38.3, "ωB97M-V in C-PCM": -39.5}, {"member": "Si(OH)₃–NH₂", "ωB97M-V": -30.4, "PBE0-D3(BJ)": -26.7, "r²SCAN-D4": -33.4, "LC-ωPBE-D3(BJ)": -25.4, "CCSD(T)": -32.0, "ωB97M-V in C-PCM": -33.1}], "agreement": {"margin": 4.0, "all methods": {"on_each_member's_sign": {"agree": 2, "disagree": 0}, "on_each_pair's_order": {"agree": 1, "disagree": 0}}, "PBE0-D3(BJ) against ωB97M-V": {"on_each_member's_sign": {"agree": 2, "disagree": 0}, "on_each_pair's_order": {"agree": 1, "disagree": 0}, "mean_difference": 3.8, "mean_absolute_difference_as_percent_of_the_mean_size": 11.0, "mean_absolute_difference_in_changes_between_members_as_percent_of_their_mean_size": 2.3}, "r²SCAN-D4 against ωB97M-V": {"on_each_member's_sign": {"agree": 2, "disagree": 0}, "on_each_pair's_order": {"agree": 1, "disagree": 0}, "mean_difference": -2.4, "mean_absolute_difference_as_percent_of_the_mean_size": 6.9, "mean_absolute_difference_in_changes_between_members_as_percent_of_their_mean_size": 14.0}, "LC-ωPBE-D3(BJ) against ωB97M-V": {"on_each_member's_sign": {"agree": 2, "disagree": 0}, "on_each_pair's_order": {"agree": 1, "disagree": 0}, "mean_difference": 4.3, "mean_absolute_difference_as_percent_of_the_mean_size": 12.4, "mean_absolute_difference_in_changes_between_members_as_percent_of_their_mean_size": 16.3}, "CCSD(T) against ωB97M-V": {"on_each_member's_sign": {"agree": 2, "disagree": 0}, "on_each_pair's_order": {"agree": 1, "disagree": 0}, "mean_difference": -0.45, "mean_absolute_difference_as_percent_of_the_mean_size": 3.3, "mean_absolute_difference_in_changes_between_members_as_percent_of_their_mean_size": 26.7}, "ωB97M-V in C-PCM against ωB97M-V": {"on_each_member's_sign": {"agree": 2, "disagree": 0}, "on_each_pair's_order": {"agree": 1, "disagree": 0}, "mean_difference": -1.6, "mean_absolute_difference_as_percent_of_the_mean_size": 4.6, "mean_absolute_difference_in_changes_between_members_as_percent_of_their_mean_size": 25.6}}}]}